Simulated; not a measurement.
{"formula": "AgPtAuF6", "space_group": "P-31c", "property": "electric field gradients and quadrupole couplings", "method": {"name": "r²SCAN", "program": "dft", "known_error": "These runs use's own PAW data, which differ from the ground state's."}, "notes": ["The gradients are for atoms at rest. Vzz is the tensor's principal value of largest size. A coupling is the size of eQVzz/h, for the isotope's tabulated quadrupole moment Q (Stone, IAEA, INDC(NDS)-0833, 2021).", "Spin–orbit coupling is left out, which can move the gradients at and beside Pt and Au. In our tests it moved some heavy elements' by next to nothing, and Bi's in Bi₂Se₃ by over half.", "The remaining notes are on the crystal's structure and ground state.", "r²SCAN puts Cu's and Ag's filled d levels too high, so such a compound's gap is typically 1 to 2 eV too narrow, and can close.", "With spin–orbit coupling a gap in r²SCAN is usually too narrow, so it needn't be nearer the real one than the gap without."], "values": {"sites": {"Ag": {"Vzz_1e21_V_per_m2": 5.42, "asymmetry": 0.0}, "Pt": {"Vzz_1e21_V_per_m2": null}, "Au": {"Vzz_1e21_V_per_m2": 7.98, "asymmetry": 0.0, "Vzz_axis": "along c", "isotope": "197Au", "quadrupole_coupling_size_MHz": 106, "highest_NQR_line_MHz": 52.8}, "F": {"Vzz_1e21_V_per_m2": 20.5, "asymmetry": 0.3}}}, "structure": {"cell": {"a": 6.089, "c": 8.23}, "sites": [["Ag", "2c", "1/3", "2/3", 0.25], ["Pt", "2d", "2/3", "1/3", 0.25], ["Au", "2b", 0, 0, 0], ["F", "12i", 0.0604, 0.3932, 0.6245]], "relaxed_in": "r²SCAN", "starting_structure": "a calculated one from the Alexandria database"}, "ground_state": {"method": "r²SCAN", "program": "dft", "energy_above_hull_meV_per_atom": 93, "magnetic_order": "none"}, "notes_on_the_results": {"notes": ["In 10²¹ V/m², Vzz comes out as −4.09 (asymmetry 0.00) at Pt. That isn't given as a value, since it's what is left of large parts that cancel, on which our codes have disagreed.", "By Löwdin's projections in the DFT code, Au's d orbitals hold 9.85 electrons, and dxy + dx²−y² − (dxz + dyz)/2 − dz² is −0.02, with z along the axis of Vzz. These counts move charge from anions to cations, so they compare only between sites with like neighbours, and to about 0.03 electron. A positive imbalance makes Vzz more positive, but uneven p orbitals, which aren't counted, often outweigh it.", "The gradient at Au is less sure than the known error says. Those of linear gold(I) were 11 to 38% too small, and those of square-planar gold(III) up to 1.9 mm/s off, most of all where the measured one is near zero."]}, "run_times": {"this_property": ["r²SCAN single point with electric field gradients (18 atoms, 180 k-points): 36 s on 4 vCPUs (Intel Xeon).", "r²SCAN single point (18 atoms, 180 k-points): 20 s on 4 vCPUs (AMD EPYC).", "Together these used 3.7 vCPU-minutes."]}}